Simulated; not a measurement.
{"material": "Hf0.5Zr0.5O2 with Y on 6.25% of the cation sites and Cl on 3.12% of the anion sites, stress-free", "wanted": "its permittivity, stiffness and piezoelectric constants", "series": ["Hf0.5Zr0.5O2 with 2 Y on cation sites and 2 X on anion sites, in a cell of 32 formula units, stress-free: the element X changes", "Hf0.5Zr0.5O2 with 2 X on cation sites and 2 Cl on anion sites, in a cell of 32 formula units, stress-free: the element X changes", "Hf0.5Zr0.5O2 with n Y on cation sites and n Cl on anion sites, in a cell of 32 formula units, stress-free: the number n changes", "Fluorite oxides with 2 Y on cation sites and 2 Cl on anion sites, in a cell of 32 formula units, stress-free: the host changes"], "method": "Plane-wave PAW DFT in our DFT code, at 0 K, in a neutral periodic cell of 32 formula units, Hf15Zr15Y2O62Cl2, with a smooth cutoff centred at 570 eV (510 in HSE06). Structures were searched with the learned potential PET-MAD, and relaxed on the forces of r²SCAN+rVV10. The cations are in one fixed quasi-random arrangement. Vacancies and guest anions are on the lowest sites that a search of each stress-free phase found. The search for the tetragonal phase leans against forms in which Hf and Zr lose their eighth bond, so such a form can lie lower. The cell's edges are relaxed and its angles held, but for the monoclinic one. Values in r²SCAN, PBEsol, LDA and HSE06 are each relaxed again in that functional, on its own lattice. Gaps are between the last filled and the first empty level on four k-points that include Γ, after a search for lower electronic states. Optical permittivities and Born charges are by perturbation theory, on k-points that our DFT code refines. The ions' harmonic response, the stiffness and the Berry phases are by finite differences on the k-point (¼, ¼, ¼), and in HSE06 on those four points.", "definitions": "Permittivities are relative and at fixed strain, stiffnesses are at fixed field, and piezoelectric constants are the proper ones. All are those of one domain, with no part from moving walls, hopping defects or a change of phase. Axes 1, 2 and 3 are x, y and z, which lie along or near each cell's a, b and c. In the polar phase a is the long axis, and c points along the polarisation as counted from the fluorite structure. The tetragonal phase has a cell like the fluorite's, and its fourfold axis is that of its largest shift, which is usually a. d33f is along c, with the plane across it clamped. A mean is a third of the trace. The effective polar frequency is that at which one vibration with all the Born charges' strength would give the ions' part of the permittivity. The shifts are means along axis 3, for a field or a strain along it, and linearity is tested only there. Coordinations are Hoppe's effective ones.", "known_errors": ["Mean errors of r²SCAN+rVV10 against measurements at room temperature, with marks that were set beforehand: monoclinic and polar fluorites' static permittivity, 17% on 4 values (mark 25%); bulk yttria-stabilised zirconia's static permittivity, 21% on 4 values (mark 20%) and 44% on 1 change with doping, which misses; doped tetragonal and cubic films' static permittivity, 41% on 6 values (mark 25%), which misses; yttria-stabilised zirconia's optical permittivity, 9% on 1 value (mark 10%).", "For HfO2 and its alloys alone, the sizes were off by these amounts: static permittivity −31 to +145% (8 values).", "For ZrO2 and its alloys alone, the sizes were off by these amounts: static permittivity −11 to +27% (6 values); optical permittivity +9% (1 value).", "Laboratories differ by up to about half on these permittivities. Stiffnesses, piezoelectric constants, strained films and uncompensated vacancies weren't checked against measurements.", "Against denser k-meshes, in one or two doped cells, the semilocal permittivities, stiffnesses and e33 moved by 0.2% at most, and the shears' e by under 2%, but the one k-point splits tetragonal HfO2's two equal principal values by up to 6%.", "In 16 polar cells VASP, along our DFT code's patterns of shifts, differed on average by 2.9% in the ions' part of ε33, 3.7% in e33 and 0.6% in C33.", "In 3 doped hafnias, the standard deviation between two or three quasi-random arrangements was 0 to 2% in the monoclinic phase's mean static permittivity, 1 to 5% in the polar one's, 18 to 39% in the tetragonal one's and 7 to 43% in e33.", "In 5 doped zirconias, the standard deviation between two or three quasi-random arrangements was 0 to 1% in the monoclinic phase's mean static permittivity, 1 to 10% in the polar one's, 2 to 7% in the tetragonal one's and 3 to 32% in e33."], "doubts": ["Some of these results are doubtful; see the notes after them."], "phases": {"polar orthorhombic (Pca2₁)": {"mean_static_permittivity": {"r²SCAN+rVV10": 23.3, "r²SCAN": 24.2, "PBEsol": 24.7, "LDA": 23.0, "HSE06": 23.4}, "static_permittivity_11_22_33": {"r²SCAN+rVV10": [20.5, 24.6, 24.7], "r²SCAN": [21.1, 25.7, 25.8], "PBEsol": [21.7, 26.6, 25.6], "LDA": [20.4, 24.8, 23.8], "HSE06": [20.3, 24.8, 25.1]}, "mean_optical_permittivity": {"r²SCAN+rVV10": 4.89, "r²SCAN": 4.86, "PBEsol": 5.33, "LDA": 5.34, "HSE06": 4.54}, "e33_C_per_m2": {"r²SCAN+rVV10": -1.62, "r²SCAN": -1.52, "PBEsol": -1.55, "LDA": -1.71, "HSE06": -1.57}, "e31_C_per_m2": {"r²SCAN+rVV10": -1.6, "r²SCAN": -1.95, "PBEsol": -1.57, "LDA": -1.23, "HSE06": -2.13}, "e32_C_per_m2": {"r²SCAN+rVV10": -1.73, "r²SCAN": -1.78, "PBEsol": -1.66, "LDA": -1.59, "HSE06": -1.77}, "e15_C_per_m2": {"r²SCAN+rVV10": -0.23, "r²SCAN": -0.3, "PBEsol": -0.23, "LDA": -0.16, "HSE06": -0.35}, "e24_C_per_m2": {"r²SCAN+rVV10": 0.58, "r²SCAN": 0.56, "PBEsol": 0.62, "LDA": 0.63, "HSE06": 0.47}, "d33_pm_per_V": {"r²SCAN+rVV10": -2.9, "r²SCAN": -2.3, "PBEsol": -2.8, "LDA": -3.6, "HSE06": -2.4}, "d31_pm_per_V": {"r²SCAN+rVV10": -2.4, "r²SCAN": -4.1, "PBEsol": -2.5, "LDA": -0.9, "HSE06": -5.0}, "d32_pm_per_V": {"r²SCAN+rVV10": -2.9, "r²SCAN": -2.8, "PBEsol": -2.8, "LDA": -2.7, "HSE06": -2.4}, "d15_pm_per_V": {"r²SCAN+rVV10": -2.6, "r²SCAN": -3.7, "PBEsol": -2.8, "LDA": -1.7, "HSE06": -4.4}, "d24_pm_per_V": {"r²SCAN+rVV10": 6.7, "r²SCAN": 6.7, "PBEsol": 7.7, "LDA": 7.4, "HSE06": 5.4}, "d33f_pm_per_V": {"r²SCAN+rVV10": -4.56, "r²SCAN": -4.26, "PBEsol": -4.54, "LDA": -4.85, "HSE06": -4.29}, "C11_C22_C33_GPa": {"r²SCAN+rVV10": [368, 364, 356], "r²SCAN": [340, 361, 358], "PBEsol": [353, 350, 343], "LDA": [391, 367, 353], "HSE06": [328, 370, 367]}, "C23_C13_C12_GPa": {"r²SCAN+rVV10": [119, 103, 142], "r²SCAN": [117, 93, 128], "PBEsol": [117, 103, 138], "LDA": [125, 120, 159], "HSE06": [116, 85, 121]}, "C44_C55_C66_GPa": {"r²SCAN+rVV10": [86, 89, 121], "r²SCAN": [84, 82, 116], "PBEsol": [80, 83, 115], "LDA": [86, 93, 124], "HSE06": [87, 78, 115]}, "Hill_bulk_and_shear_moduli_GPa": {"r²SCAN+rVV10": [201, 106], "r²SCAN": [192, 103], "PBEsol": [195, 100], "LDA": [213, 106], "HSE06": [189, 103]}, "gap_eV": {"r²SCAN+rVV10": 4.43, "r²SCAN": 4.43, "PBEsol": 3.9, "LDA": 3.89, "HSE06": 5.56}, "lattice_constants_A": {"r²SCAN+rVV10": [5.297, 5.092, 5.103], "r²SCAN": [5.314, 5.105, 5.12], "PBEsol": [5.288, 5.086, 5.095], "LDA": [5.242, 5.047, 5.05], "HSE06": [5.305, 5.101, 5.115]}, "what_explains_them_in_r²SCAN+rVV10": {"volume_per_cation_site_A3": 34.41, "density_g_per_cm3": 7.971, "by_element": {"Y": {"coordination": 6.8, "bond_A": 2.286, "bader_charge_e": 2.26, "mean_born_charge_e": 4.01, "shift_against_O_pm_per_MV_per_cm": 0.9, "shift_against_O_pm_per_percent_of_strain": -1.58}, "Hf": {"coordination": 6.6, "bond_A": 2.139, "bader_charge_e": 2.72, "mean_born_charge_e": 5.24, "shift_against_O_pm_per_MV_per_cm": 0.83, "shift_against_O_pm_per_percent_of_strain": -1.11}, "Zr": {"coordination": 6.6, "bond_A": 2.147, "bader_charge_e": 2.68, "mean_born_charge_e": 5.3, "shift_against_O_pm_per_MV_per_cm": 0.8, "shift_against_O_pm_per_percent_of_strain": -1.13}, "O": {"coordination": 3.4, "bond_A": 2.146, "bader_charge_e": -1.36, "mean_born_charge_e": -2.64}, "Cl": {"coordination": 3.1, "bond_A": 2.499, "bader_charge_e": -0.69, "mean_born_charge_e": -1.15, "shift_against_O_pm_per_MV_per_cm": -0.36, "shift_against_O_pm_per_percent_of_strain": 1.21}}, "largest_shear_stress_that_the_held_shape_leaves_GPa": 2.4, "anions'_mean_polar_shift_A": 0.301, "vacancies'_and_guest_anions'_sites": [{"what": "Cl", "bonded_sites": ["Hf", "Hf", "Zr"], "nearest_dopant_A": 4.5}, {"what": "Cl", "bonded_sites": ["Hf", "Zr", "Zr"], "nearest_dopant_A": 3.6}], "effective_polar_frequency_per_cm": 298, "ions'_part_of_the_permittivity_33": {"linear": 19.9, "between fields of ±1 MV/cm": 19.9}, "with_the_ions_clamped": {"e33_C_per_m2": 0.59, "C33_GPa": 415}, "ions'_part_of_e33_C_per_m2": {"linear": -2.2, "between strains of ±0.5%": -2.2}}}, "tetragonal (P4₂/nmc)": {"mean_static_permittivity": {"r²SCAN+rVV10": 48.6, "r²SCAN": 47.6, "PBEsol": 51.4, "LDA": 48.3, "HSE06": 47.0}, "static_permittivity's_principal_values": {"r²SCAN+rVV10": [19.8, 56.0, 70.1], "r²SCAN": [19.8, 55.0, 68.1], "PBEsol": [21.1, 56.4, 76.6], "LDA": [21.3, 55.8, 67.9], "HSE06": [19.8, 51.9, 69.2]}, "mean_optical_permittivity": {"r²SCAN+rVV10": 4.86, "r²SCAN": 4.83, "PBEsol": 5.3, "LDA": 5.33, "HSE06": 4.53}, "Hill_bulk_and_shear_moduli_GPa": {"r²SCAN+rVV10": [183, 59]}, "gap_eV": {"r²SCAN+rVV10": 4.29, "r²SCAN": 4.3, "PBEsol": 3.73, "LDA": 3.68, "HSE06": 5.43}, "lattice_constants_A": {"r²SCAN+rVV10": [5.266, 5.129, 5.126], "r²SCAN": [5.294, 5.14, 5.138], "PBEsol": [5.251, 5.121, 5.118], "LDA": [5.184, 5.082, 5.078], "HSE06": [5.286, 5.133, 5.129]}, "share_of_Hf_and_Zr_with_eight_bonds_of_those_that_vacancies_allow": {"r²SCAN+rVV10": 0.53, "r²SCAN": 0.43, "PBEsol": 0.5, "LDA": 0.6, "HSE06": 0.4}, "what_explains_them_in_r²SCAN+rVV10": {"volume_per_cation_site_A3": 34.61, "density_g_per_cm3": 7.925, "by_element": {"Y": {"coordination": 7.2, "bond_A": 2.311, "bader_charge_e": 2.25, "mean_born_charge_e": 3.96, "shift_against_O_pm_per_MV_per_cm": 2.57}, "Hf": {"coordination": 6.3, "bond_A": 2.13, "bader_charge_e": 2.72, "mean_born_charge_e": 5.24, "shift_against_O_pm_per_MV_per_cm": 2.25}, "Zr": {"coordination": 6.2, "bond_A": 2.136, "bader_charge_e": 2.68, "mean_born_charge_e": 5.35, "shift_against_O_pm_per_MV_per_cm": 2.48}, "O": {"coordination": 3.2, "bond_A": 2.14, "bader_charge_e": -1.36, "mean_born_charge_e": -2.65}, "Cl": {"coordination": 3.7, "bond_A": 2.616, "bader_charge_e": -0.7, "mean_born_charge_e": -1.19, "shift_against_O_pm_per_MV_per_cm": 0.23}}, "largest_shear_stress_that_the_held_shape_leaves_GPa": 0.2, "anions'_mean_tetragonal_shift_along_a_b_c_A": [0.33, 0.0, 0.04], "vacancies'_and_guest_anions'_sites": [{"what": "Cl", "bonded_sites": ["Hf", "Hf", "Hf", "Y"], "nearest_dopant_A": 2.1}, {"what": "Cl", "bonded_sites": ["Hf", "Zr", "Zr", "Zr"], "nearest_dopant_A": 5.5}], "effective_polar_frequency_per_cm": 193, "ions'_part_of_the_permittivity_33": {"linear": 52.4, "between fields of ±1 MV/cm": 53.5}}}, "monoclinic (P2₁/c)": {"mean_static_permittivity": {"r²SCAN+rVV10": 18.9, "r²SCAN": 19.3, "PBEsol": 19.8, "LDA": 18.7, "HSE06": 18.6}, "static_permittivity's_principal_values": {"r²SCAN+rVV10": [16.0, 19.9, 20.8], "r²SCAN": [16.3, 20.4, 21.3], "PBEsol": [16.6, 20.8, 22.0], "LDA": [15.8, 19.6, 20.9], "HSE06": [15.9, 19.4, 20.3]}, "mean_optical_permittivity": {"r²SCAN+rVV10": 4.77, "r²SCAN": 4.73, "PBEsol": 5.17, "LDA": 5.18, "HSE06": 4.41}, "Hill_bulk_and_shear_moduli_GPa": {"r²SCAN+rVV10": [172, 96]}, "gap_eV": {"r²SCAN+rVV10": 4.23, "r²SCAN": 4.21, "PBEsol": 3.67, "LDA": 3.69, "HSE06": 5.31}, "lattice_constants_A": {"r²SCAN+rVV10": [5.259, 5.137, 5.277], "r²SCAN": [5.294, 5.163, 5.279], "PBEsol": [5.267, 5.14, 5.264], "LDA": [5.212, 5.092, 5.228], "HSE06": [5.298, 5.171, 5.262]}, "what_explains_them_in_r²SCAN+rVV10": {"angles_deg": [90.0, 90.0, 98.9], "volume_per_cation_site_A3": 35.22, "density_g_per_cm3": 7.789, "by_element": {"Y": {"coordination": 6.5, "bond_A": 2.277, "bader_charge_e": 2.24, "mean_born_charge_e": 3.96, "shift_against_O_pm_per_MV_per_cm": 0.56}, "Hf": {"coordination": 6.6, "bond_A": 2.133, "bader_charge_e": 2.72, "mean_born_charge_e": 5.16, "shift_against_O_pm_per_MV_per_cm": 0.55}, "Zr": {"coordination": 6.6, "bond_A": 2.146, "bader_charge_e": 2.67, "mean_born_charge_e": 5.23, "shift_against_O_pm_per_MV_per_cm": 0.56}, "O": {"coordination": 3.4, "bond_A": 2.144, "bader_charge_e": -1.35, "mean_born_charge_e": -2.6}, "Cl": {"coordination": 3.5, "bond_A": 2.593, "bader_charge_e": -0.71, "mean_born_charge_e": -1.2, "shift_against_O_pm_per_MV_per_cm": 0.21}}, "vacancies'_and_guest_anions'_sites": [{"what": "Cl", "bonded_sites": ["Y", "Zr", "Zr"], "nearest_dopant_A": 2.1}, {"what": "Cl", "bonded_sites": ["Hf", "Hf", "Zr"], "nearest_dopant_A": 3.6}], "effective_polar_frequency_per_cm": 335, "ions'_part_of_the_permittivity_33": {"linear": 15.0, "between fields of ±1 MV/cm": 15.0}}}}, "changes": {"from": "Hf0.5Zr0.5O2, stress-free", "the polar phase's mean static permittivity": {"r²SCAN+rVV10": 0.4, "r²SCAN": 0.6, "PBEsol": 0.5, "LDA": 0.3, "HSE06": 0.7, "methods_agree_on_the_sign": "yes"}, "the polar phase's e33, in C/m²": {"r²SCAN+rVV10": -0.1, "r²SCAN": -0.15, "PBEsol": -0.11, "LDA": -0.1, "HSE06": -0.22, "methods_agree_on_the_sign": "yes"}, "the polar phase's d33 with its plane clamped, in pm/V": {"r²SCAN+rVV10": -0.68, "r²SCAN": -0.78, "PBEsol": -0.72, "LDA": -0.69, "HSE06": -0.97, "methods_agree_on_the_sign": "yes"}, "the tetragonal phase's mean static permittivity": {"r²SCAN+rVV10": -11.6, "r²SCAN": -29.7, "PBEsol": -12.0, "LDA": 2.1, "HSE06": -15.9, "methods_agree_on_the_sign": "no"}, "the monoclinic phase's mean static permittivity": {"r²SCAN+rVV10": 0.4, "r²SCAN": 0.5, "PBEsol": 0.4, "LDA": 0.2, "HSE06": 0.5, "methods_agree_on_the_sign": "too close to tell"}}, "r²SCAN+rVV10_structure_of_the_polar_phase": {"cell_A": [[10.595, 0.0, 0.0], [0.0, 10.185, 0.0], [0.0, 0.0, 10.206]], "fractional_positions": {"Y": "0.9913 0.9928 0.9989; 0.7614 0.4919 0.7546", "Hf": "0.0045 0.9766 0.4940; 0.0170 0.7574 0.2444; 0.9811 0.4888 0.4994; 0.0105 0.2528 0.7485; 0.7339 0.7543 0.4942; 0.7158 0.2911 0.4930; 0.5165 0.7572 0.7512; 0.5155 0.7642 0.2511; 0.4827 0.4940 0.9987; 0.4754 0.4992 0.4990; 0.4931 0.2712 0.7439; 0.2694 0.9920 0.2467; 0.2391 0.7609 0.0005; 0.2387 0.7559 0.4956; 0.2311 0.2599 0.0001", "Zr": "0.0267 0.7473 0.7522; 0.9889 0.4903 0.9987; 0.0166 0.2565 0.2496; 0.7800 0.9433 0.7574; 0.7696 0.9955 0.2534; 0.7312 0.7576 0.0102; 0.7686 0.5000 0.2493; 0.7387 0.2692 0.0195; 0.4866 0.9958 0.0021; 0.4841 0.9947 0.5006; 0.5120 0.2600 0.2483; 0.2682 0.9898 0.7513; 0.2577 0.4895 0.7485; 0.2655 0.4942 0.2478; 0.2285 0.2562 0.4971", "O": "0.8787 0.8323 0.8822; 0.8912 0.8428 0.6237; 0.8745 0.8517 0.3783; 0.8772 0.8518 0.1327; 0.9464 0.5820 0.8165; 0.8156 0.5861 0.5516; 0.9386 0.5899 0.3141; 0.8164 0.5863 0.0630; 0.8737 0.3429 0.8841; 0.8763 0.3464 0.6207; 0.8608 0.3614 0.3749; 0.8853 0.3620 0.1313; 0.9308 0.0746 0.7961; 0.9437 0.0836 0.3135; 0.8126 0.0970 0.0766; 0.6217 0.9000 0.8811; 0.6361 0.8850 0.6285; 0.6169 0.8964 0.3777; 0.6314 0.8984 0.1301; 0.6822 0.6760 0.8227; 0.5659 0.6609 0.5665; 0.6855 0.6692 0.3131; 0.5650 0.6602 0.0733; 0.6048 0.3837 0.8810; 0.6122 0.4017 0.6234; 0.6114 0.4084 0.3729; 0.6319 0.4024 0.1290; 0.5558 0.1711 0.5586; 0.6828 0.1742 0.3114; 0.5656 0.1647 0.0683; 0.3743 0.8552 0.8753; 0.3866 0.8566 0.6240; 0.3675 0.8584 0.3737; 0.3868 0.8583 0.1246; 0.4365 0.5866 0.8165; 0.3154 0.5923 0.5712; 0.4324 0.5975 0.3220; 0.3190 0.5930 0.0696; 0.3585 0.3587 0.8712; 0.3703 0.3588 0.6198; 0.3637 0.3594 0.3725; 0.3839 0.3577 0.1197; 0.4324 0.0958 0.8181; 0.3142 0.0908 0.5699; 0.4344 0.0897 0.3166; 0.3162 0.0914 0.0690; 0.1298 0.8862 0.8690; 0.1403 0.8879 0.6193; 0.1236 0.8902 0.3695; 0.1424 0.8882 0.1275; 0.1911 0.6555 0.8252; 0.0723 0.6530 0.5689; 0.1844 0.6591 0.3202; 0.0682 0.6623 0.0669; 0.1160 0.3887 0.8736; 0.1245 0.3882 0.6249; 0.1126 0.3920 0.3749; 0.1369 0.4000 0.1238; 0.1773 0.1549 0.8228; 0.0629 0.1523 0.5661; 0.1860 0.1572 0.3199; 0.0709 0.1732 0.0741", "Cl": "0.7960 0.0725 0.5370; 0.6952 0.1635 0.7951"}}, "notes_on_the_results": {"doubts": ["In every method the tetragonal cell has distorted with the cell's own period, and only 40 to 60% of the Hf and Zr that could have eight bonds keep them. That can halve its permittivity."]}, "run_times": ["one phase's search with PET-MAD, and its r²SCAN+rVV10 relaxations in our DFT code, 6 runs (96 atoms): 912 to 5,474 s each on 8 vCPUs (AMD EPYC, Intel Xeon).", "r²SCAN+rVV10 relaxations and responses to fields and strains, for 3 phases, in our DFT code (96 atoms): 4,415 s on 16 vCPUs (Intel Xeon 6975P-C).", "the phases relaxed again in r²SCAN, in our DFT code, with steps from PET-MAD (96 atoms): 211 s on 8 vCPUs (Intel Xeon).", "r²SCAN relaxations and responses to fields and strains, for 3 phases, in our DFT code (96 atoms): 2,828 s on 16 vCPUs (AMD EPYC 9755).", "the phases relaxed again in PBEsol, in our DFT code, with steps from PET-MAD (96 atoms): 645 s on 8 vCPUs (Intel Xeon).", "PBEsol relaxations and responses to fields and strains, for 3 phases, in our DFT code (96 atoms): 1,645 s on 16 vCPUs (Intel Xeon 6975P-C).", "the phases relaxed again in LDA, in our DFT code, with steps from PET-MAD (96 atoms): 156 s on 8 vCPUs (Intel Xeon).", "LDA relaxations and responses to fields and strains, for 3 phases, in our DFT code (96 atoms): 1,592 s on 16 vCPUs (Intel Xeon).", "HSE06 relaxations and responses to fields and strains, for 3 phases, in our DFT code (96 atoms): 467 s on one H100."]}